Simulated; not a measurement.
{"formula": "C16H13N3O6S", "space_group": "P-1", "property": "orbital make-up of the electronic states", "method": {"name": "r²SCAN+rVV10, with Löwdin's projections of the states", "program": "our DFT code", "known_error": "In our tests on 61 crystals, our DFT code and VASP agreed within 0.05 eV on a centre and 1 point on a share nine times in ten, but another choice of orbitals often changes a share by 10 to 60% of itself, and typically moves a centre by 0.1 eV, or by 0.3 for an early metal's d and 0.7 for a metal's p."}, "notes": ["Our DFT code projects the states on free atoms' orbitals, made orthogonal by Löwdin's method, and our own script averages over energy, so counts and shares are approximate.", "A shell's centre is the mean energy of the middle 80% of its filled states, over all its element's atoms, and its marks are the means around their 10% and 90% points. Its count includes its share of the bonds, so a formally empty shell has one too.", "Energies are from the valence-band top, and states are counted down to −12 eV. A shell may have gaps between its marks, so its centre is a mean and needn't be a level. Weight in a distant band can pull a mark far out, and the centre too.", "The shares of the highest filled and the lowest empty state are means over any states that are degenerate with them. Those within 0.3 eV can differ, since a flatter band nearby can outweigh that state.", "The rest of the states lies in shells that aren't named, such as most elements' outer s, or in no orbital, as between the atoms.", "The remaining notes are on the crystal's structure and ground state.", "In a crystal of molecules, the gap in r²SCAN+rVV10 was typically 35 to 45% narrower than by G₀W₀ in our tests."], "caution": "Some of these results are doubtful; see the notes after them.", "structure": {"cell": {"a": 6.993, "b": 10.2, "c": 11.663, "alpha": 102.33, "beta": 103.31, "gamma": 100.63}, "sites": [["C", "2i", 0.0112, 0.104, 0.2291], ["C", "2i", 0.0503, 0.231, 0.2042], ["C", "2i", 0.0903, 0.7849, 0.1513], ["C", "2i", 0.1098, 0.0889, 0.3428], ["C", "2i", 0.1845, 0.3438, 0.2937], ["C", "2i", 0.2373, 0.2051, 0.4343], ["C", "2i", 0.2402, 0.5802, 0.6652], ["C", "2i", 0.2626, 0.6961, 0.6196], ["C", "2i", 0.2742, 0.3322, 0.4094], ["C", "2i", 0.321, 0.8142, 0.1903], ["C", "2i", 0.3392, 0.5874, 0.7858], ["C", "2i", 0.3859, 0.8186, 0.6996], ["C", "2i", 0.3904, 0.0311, 0.1222], ["C", "2i", 0.4431, 0.9573, 0.6797], ["C", "2i", 0.4651, 0.7114, 0.8653], ["C", "2i", 0.4856, 0.8259, 0.8195], ["H", "2i", 0.0241, 0.7576, 0.8838], ["H", "2i", 0.0256, 0.6752, 0.104], ["H", "2i", 0.0358, 0.846, 0.0906], ["H", "2i", 0.0964, 0.9821, 0.8404], ["H", "2i", 0.1444, 0.4815, 0.607], ["H", "2i", 0.1871, 0.9553, 0.447], ["H", "2i", 0.1881, 0.691, 0.5258], ["H", "2i", 0.3109, 0.1941, 0.523], ["H", "2i", 0.3189, 0.4941, 0.8166], ["H", "2i", 0.3757, 0.4207, 0.479], ["H", "2i", 0.3678, 0.7531, 0.1177], ["H", "2i", 0.3773, 0.7827, 0.2728], ["H", "2i", 0.454, 0.2818, 0.0414], ["O", "2i", 0.0124, 0.7126, 0.3425], ["O", "2i", 0.1583, 0.4815, 0.1608], ["O", "2i", 0.2343, 0.1916, 0.7844], ["O", "2i", 0.282, 0.9798, 0.0185], ["O", "2i", 0.3578, 0.5722, 0.3447], ["O", "2i", 0.3867, 0.9966, 0.5892], ["N", "2i", 0.0899, 0.961, 0.3684], ["N", "2i", 0.2357, 0.4744, 0.2649], ["N", "2i", 0.4177, 0.9593, 0.2119], ["S", "2i", 0.0282, 0.1912, 0.7283]], "relaxed_in": "r²SCAN+rVV10", "starting_structure": "a measured one from the Crystallography Open Database"}, "values": {"filled_shells": {"C 2p": {"electrons_per_atom": 2.7, "centre_eV": -4.77, "lower_mark_eV": -9.2, "upper_mark_eV": -0.9}, "H 1s": {"electrons_per_atom": 0.6, "centre_eV": -5.56, "lower_mark_eV": -9.5, "upper_mark_eV": -2.9}, "O 2p": {"electrons_per_atom": 4.6, "centre_eV": -3.3, "lower_mark_eV": -7.4, "upper_mark_eV": -1.0}, "N 2p": {"electrons_per_atom": 3.0, "centre_eV": -5.75, "lower_mark_eV": -10.0, "upper_mark_eV": -0.7}, "S 3p": {"electrons_per_atom": 1.4, "centre_eV": -6.81, "lower_mark_eV": -9.3, "upper_mark_eV": -4.0}}, "shares_within_0.3_eV_of_the_valence_band_top_percent": {"C 2p": 62, "N 2p": 26, "O 2p": 9, "the rest": 2}, "shares_within_0.3_eV_of_the_conduction_band_bottom_percent": {"C 2p": 43, "O 2p": 36, "N 2p": 18, "the rest": 3}, "shares_of_the_highest_filled_state_percent": {"C 2p": 61, "N 2p": 27, "O 2p": 10, "the rest": 2}, "shares_of_the_lowest_empty_state_percent": {"C 2p": 54, "O 2p": 33, "N 2p": 10, "the rest": 3}}, "ground_state": {"method": "r²SCAN+rVV10", "program": "our DFT code", "energy_above_hull_meV_per_atom": 308, "magnetic_order": "none"}, "notes_on_the_results": {"notes": ["What a shell has below the lowest energy that is counted, as in the 2s bands of N, O and F, is left out, so its count can be short. That limit may run through a band here, so the marks and centres of N 2p may depend on it.", "The remaining notes are on the crystal's structure and ground state.", "Its volume ends 6% smaller than in the measured structure from which it began. The calculation leaves out thermal and zero-point expansion."]}, "run_times": {"this_property": ["Our DFT code, r²SCAN+rVV10 single point with density of states (78 atoms, 36 k-points, 270-point k-mesh for the density of states): 2.4 min on 16 vCPUs (AMD EPYC)."]}}